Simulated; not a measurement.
{"formula": "Co4MnS8", "space_group": "C2/m", "property": "band gap", "method": {"name": "HSE06, without phonons or spin–orbit coupling", "program": "dft", "known_error": "In our tests HSE06 left no gap in two magnets that are measured to have one of about 1 eV or more."}, "notes": ["The calculation keeps the crystal's symmetry, so it could miss a gap that needs orbitals or charges to order, or atoms to pair.", "The remaining notes are on the crystal's structure and ground state.", "Without a U, r²SCAN can turn an insulating sulfide or selenide with moments into a metal, as r²SCAN did GaV₄S₈ in our tests, though most such metals had no gap in HSE06 either.", "r²SCAN can give a metal moments that are too large, or that the real one lacks, and can choose the wrong order."], "values": {"band_gap_eV": 0.0}, "structure": {"cell": {"a": 10.463, "b": 6.701, "c": 7.741, "beta": 131.69}, "sites": [["Co", "4g", 0, 0.2632, 0], ["Co", "4i", 0.2646, 0, 0.5073], ["Mn", "2c", 0, 0, 0.5], ["S", "4i", 0.0222, 0, 0.8284], ["S", "4i", 0.4674, 0, 0.1654], ["S", "8j", 0.2228, 0.2457, 0.6696]], "relaxed_in": "r²SCAN", "starting_structure": "a calculated one from the Alexandria database"}, "ground_state": {"method": "r²SCAN", "program": "dft", "energy_above_hull_meV_per_atom": 57, "band_gap_eV": 0.0, "magnetic_order": "ferromagnetic"}, "notes_on_the_results": {"notes": ["It isn't counted as a half-metal in HSE06: the minority spin has a gap of 1.28 eV, but the Fermi level lies at or beyond its lower edge."]}, "run_times": {"this_property": ["HSE06 single point with band energies, 2 runs (13 atoms, 80 k-points, bands at 6 k-points, spin-polarised): 5.2 to 5.9 min each on 16 vCPUs (AMD EPYC).", "PBEsol+U single point, 6 runs (13 atoms, 16 k-points, spin-polarised): 9 to 16 s each on 4 vCPUs (AMD EPYC), summing to 73 s.", "PBEsol+U search for the lowest filling of the orbitals (13 atoms, 16 k-points, spin-polarised, light settings): 12 s on 4 vCPUs (AMD EPYC).", "Together these used 3.0 vCPU-hours."]}}